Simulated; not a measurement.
{"formula": "BaSbF", "space_group": "P2_1/m", "property": "Mössbauer parameters", "of": {"nucleus": "121Sb"}, "method": {"name": "r²SCAN+rVV10", "program": "our DFT code", "known_error": "In our tests its isomer shifts missed 16 measured ones by 0.5 mm/s on average, and its quadrupole couplings missed 83 measured ones of various elements, three of them Sb's, by 10% in the median."}, "notes": ["The parameters are for atoms at rest. Velocities are for the γ ray of 37.13 keV. The coupling is eQVzz, for the ground level's tabulated quadrupole moment Q of −543 mb (Stone, IAEA, INDC(NDS)-0833, 2021).", "The isomer shift is against InSb, from the density at the nucleus by a straight line that is fitted to the measured shifts of 16 sites. In our tests that line put InSb itself at +0.47 mm/s, and not at zero. How well it ranks similar crystals hasn't been tested.", "Spin–orbit coupling is left out, which can move the gradients at and beside Sb. In our tests it moved some heavy elements' by next to nothing, and Bi's in Bi₂Se₃ by over half."], "caution": "The crystal's structure or ground state is in some doubt; see the notes after the results.", "values": {"sites": {"Sb": {"isomer_shift_mm_per_s": -1.11, "quadrupole_coupling_mm_per_s": 22.29, "Vzz_1e21_V_per_m2": -50.8, "asymmetry": 0.18, "Vzz_axis": "along c"}}}, "structure": {"cell": {"a": 4.578, "b": 4.458, "c": 8.464, "beta": 92.25}, "sites": [["Ba", "2e", 0.2381, 0.25, 0.3301], ["Sb", "2e", 0.7118, 0.25, 0.0064], ["F", "2e", 0.7507, 0.25, 0.4998]], "relaxed_in": "r²SCAN+rVV10", "starting_structure": "a calculated one from the Alexandria database"}, "ground_state": {"method": "r²SCAN+rVV10", "program": "our DFT code", "energy_above_hull_meV_per_atom": 70, "magnetic_order": "none"}, "repeats": [{"of": "a Mössbauer calculation", "report": ["Mössbauer parameters of ¹²¹Sb, by VASP in r²SCAN+rVV10, for the crystal at rest and without moments. Every atom is held where it was in our DFT code's calculation of the quadrupole splitting.", "Sb: quadrupole coupling eQVzz +21.89 mm/s, from Vzz = −49.9 along c and η = 0.18.", "Vzz is in 10²¹ V/m², and the coupling is for Q = −543 mb.", "Spin–orbit coupling is left out, which can move the gradients at and beside Sb.", "By ABINIT in r²SCAN, with every atom held where it was in our DFT code's calculation, the isomer shift of ¹²¹Sb is −0.94 mm/s at Sb. ABINIT freezes the core electrons, so it has a straight-line calibration of its own, which misses 16 measured sites by 0.62 mm/s on average.", "ABINIT's shift is for our DFT code's structure, and comes from a line of its own, fitted to nearly the same measured crystals. It leaves out the dispersion correction. The number of sites follows from the structure, which the repeat holds, so it isn't checked."]}], "notes_on_the_results": {"notes": ["By Löwdin's projections, Sb's valence shell holds 1.66 s and 3.49 p electrons, of which the p orbital along the axis of Vzz holds 1.53 electrons, and the two across it 0.98 each on average. These counts move charge from anions to cations, so they compare only between sites with like neighbours, and to about 0.03 electron. In our tests such counts followed large changes of a gradient, but not always those of about 10%. In a few test crystals an s electron was worth about −19 mm/s of shift, and a p electron +1.", "The remaining notes are on the crystal's structure and ground state.", "The ground state's bands, in r²SCAN+rVV10, touch or overlap only slightly, and that functional can close a real gap."]}, "run_times": {"this_property": ["Our DFT code, r²SCAN+rVV10 single point with electric field gradients, 2 runs (6 atoms): 18 s (1,120 k-points) and 30 s (2,268 k-points) on 16 vCPUs (Intel Xeon).", "Our DFT code, r²SCAN+rVV10 single point (6 atoms, 504 k-points): 13 s on 16 vCPUs (Intel Xeon).", "Together these used 16 vCPU-minutes."]}}